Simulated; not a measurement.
{"formula": "Cs2HgSn3S8", "space_group": "P2_12_12_1", "property": "relaxed structure and ground state", "method": {"name": "revPBE+D3", "program": "dft", "in_general": "The crystal is relaxed with density functional theory in a plane-wave PAW code, using revPBE+D3, with spin. That is revPBE, a GGA functional, with the D3(BJ) correction for dispersion forces. DFT starts from a learned potential's guess (PET-MAD or PET-OMat) where that lies near the starting structure, and from the starting structure too where the guess goes far. A few collinear magnetic orders are tried wherever a moment survives, and the relaxation keeps the starting symmetry unless such an order lowers it. All this is at 0 K, for perfectly ordered crystals, without zero-point energy, spin–orbit coupling or a Hubbard U."}, "values": {"volume_Å3_per_atom": 29.76, "density_g_per_cm3": 4.3, "formation_energy_eV_per_atom": -0.643, "band_gap_eV": 1.59, "least_direct_gap_eV": 1.59, "magnetic_order": "none"}, "structure": {"cell": {"a": 7.663, "b": 12.104, "c": 17.965}, "sites": [["Cs", "4a", 0.2363, 0.1798, 0.161], ["Cs", "4a", 0.249, 0.1323, 0.5518], ["Hg", "4a", 0.0259, 0.9941, 0.3499], ["Sn", "4a", 0.0132, 0.48, 0.6522], ["Sn", "4a", 0.231, 0.4173, 0.9832], ["Sn", "4a", 0.2389, 0.4494, 0.321], ["S", "4a", 0.01, 0.1051, 0.7391], ["S", "4a", -0.0006, 0.6183, 0.5512], ["S", "4a", 0.0242, 0.8784, 0.2281], ["S", "4a", 0.0366, 0.8632, 0.4613], ["S", "4a", 0.2315, 0.8598, 0.8542], ["S", "4a", 0.2317, 0.6286, 0.1626], ["S", "4a", 0.234, 0.6148, 0.9514], ["S", "4a", 0.2455, 0.6469, 0.3545]], "relaxed_in": "revPBE+D3", "starting_structure": "a measured one from the Crystallography Open Database", "before_relaxation": {"space_group": "P2_12_12_1", "cell": {"a": 7.667, "b": 12.341, "c": 17.901}, "sites": [["Cs", "4a", 0.2379, 0.1837, 0.1593], ["Cs", "4a", 0.2458, 0.1368, 0.5541], ["Hg", "4a", 0.0301, 0.9951, 0.3503], ["Sn", "4a", 0.0148, 0.4811, 0.6516], ["Sn", "4a", 0.231, 0.4269, 0.9842], ["Sn", "4a", 0.2344, 0.4534, 0.3196], ["S", "4a", 0.0041, 0.0988, 0.7388], ["S", "4a", 0.0041, 0.6121, 0.5509], ["S", "4a", 0.0246, 0.8854, 0.2294], ["S", "4a", 0.0326, 0.871, 0.4628], ["S", "4a", 0.2288, 0.8666, 0.854], ["S", "4a", 0.231, 0.6222, 0.1593], ["S", "4a", 0.2383, 0.6161, 0.9473], ["S", "4a", 0.2402, 0.6425, 0.3586]]}}, "measured": ["Measured at an unlisted temperature: a = 7.667 Å, b = 12.341 Å and c = 17.901 Å (Morris et al., Chemistry of Materials, 2013; COD 4001814). The relaxed volume is 1.6% smaller. In the measured cell, the relaxed fractional coordinates put every atom within 0.12 Å of its measured place."], "notes_on_the_results": {"notes": ["Relaxed Cs₂HgSn₃S₈: space group P2_12_12_1, 56 atoms in the primitive cell, 29.76 Å³ per atom, 4.30 g/cm³", "Neighbours: Cs1 has 11 S at 3.51 to 4.28 Å, 1 Cs at 4.26 Å and 4 Sn at 4.30 to 4.55 Å [1 more S at 4.83 Å]. Cs2 has 9 S at 3.52 to 4.04 Å. Hg has 4 S (1 at 2.55, 2 at 2.57 and 1 at 2.60 Å) [HgS₄ tetrahedron, angles 97 to 119°]. Sn1, Sn2 and Sn3 have 4 S at 2.36 to 2.48 Å [SnS₄ tetrahedron, angles 94 to 118°]. S1, S2 and S7 have 2 Sn at 2.43 to 2.48 Å (85 to 102° apart) and 3 Cs at 3.56 to 4.28 Å. S3 has 1 Sn at 2.36 Å, 1 Hg at 2.60 Å (Sn–S–Hg 97°) and 3 Cs (1 at 3.62, 1 at 3.71 and 1 at 4.17 Å). S4 has 1 Sn at 2.37 Å, 1 Hg at 2.55 Å (Sn–S–Hg 97°) and 3 Cs (1 at 3.76, 1 at 3.99 and 1 at 4.02 Å). S5 has 1 Sn at 2.38 Å, 1 Hg at 2.57 Å (Sn–S–Hg 99°) and 2 Cs at 3.51 and 3.56 Å. S6 has 1 Sn at 2.36 Å, 1 Hg at 2.57 Å (Sn–S–Hg 106°) and 1 Cs at 3.52 Å. S8 has 2 Sn at 2.45 and 2.47 Å (86° apart) and 2 Cs at 3.72 and 4.00 Å. The shortest Sn–Sn distance is 3.34 Å and Hg–Sn 3.70 Å.", "Formation energy: −0.643 eV per atom, from bcc Cs (space group Im-3m), bcc Hg (space group Im-3m; revPBE+D3 puts this form 12 meV per atom lower than α-Hg), white Sn (space group I4_1/amd; revPBE+D3 puts this form 96 meV per atom lower than grey Sn) and orthorhombic S₈ (space group Fddd).", "Magnetism: no moments survive from a start with parallel spins.", "Band gap (revPBE+D3): 1.59 eV, direct, at Γ."]}, "run_times": {"this_calculation": ["The learned potential PET-MAD, first guess at the structure, which DFT may not use (56 atoms): 11 s on 4 vCPUs (Intel Xeon).", "revPBE+D3 single point, 2 runs (56 atoms): 34 s (6 k-points, spin-polarised) and 50 s (45 k-points) on 16 vCPUs (Intel Xeon).", "revPBE+D3 relaxation (56 atoms, 6 k-points, 7 steps): 80 s on 16 vCPUs (Intel Xeon).", "revPBE+D3 single point with band energies, 2 runs (56 atoms, 8 k-points): 21 s (bands at 4 k-points) and 72 s (bands at 27 k-points) on 16 vCPUs.", "s-dftd3, D3 dispersion energies at several volumes (56 atoms): 1 s on 4 vCPUs (Intel Xeon).", "Together these used 69 vCPU-minutes."]}}